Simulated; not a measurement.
{"formula": "Ca2Pd2Ga", "space_group": "Immm", "property": "Bader charges", "method": {"name": "r²SCAN, with Bader's analysis of the density", "program": "our DFT code", "known_error": "In our tests on over 100 crystals, our DFT code's and VASP's mean charges of an element differed by 0.01 e in the median, and by about 0.3 e at most, in perchlorates, where our DFT code's match a calculation with all the electrons."}, "notes": ["A Bader charge is not an oxidation state: in a salt it's usually smaller, and in an alloy it also counts how the atoms share the space.", "Our own script averages the atoms' charges, and gives any maximum of the density on a bond between two like atoms of a non-metal or metalloid to those atoms.", "Electrons between the atoms, as in an electride, count as an atom's unless the density has a maximum there."], "values": {"mean_charges_e": {"Ca": 1.36, "Pd": -1.24, "Ga": -0.24}, "mean_basin_volumes_Å3": {"Ca": 14.6, "Pd": 27.7, "Ga": 22.9}}, "structure": {"cell": {"a": 4.193, "b": 5.706, "c": 8.988}, "sites": [["Ca", "4i", 0, 0, 0.3038], ["Pd", "4g", 0, 0.2508, 0], ["Ga", "2b", 0, 0.5, 0.5]], "relaxed_in": "r²SCAN", "starting_structure": "a calculated one from the Alexandria database"}, "ground_state": {"method": "r²SCAN", "program": "our DFT code", "energy_above_hull_meV_per_atom": 18, "magnetic_order": "none"}, "notes_on_the_results": {"notes": ["The remaining notes are on the crystal's structure and ground state.", "The crystal lies 18 meV per atom above another structure of this formula, one from the Materials Project in space group C2/c."]}, "run_times": {"this_property": ["Our DFT code, r²SCAN single point with Bader charges (5 atoms, 864 k-points): 18 s on 4 vCPUs (AMD EPYC)."]}}